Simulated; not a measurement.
{"formula": "AgAu2F12", "space_group": "P-1", "property": "one free layer's structure and bands, and the energy to peel it off the crystal", "method": {"name": "r²SCAN+rVV10, with HSE06 for the gap that is marked so", "program": "dft", "known_error": "Layers with moments or a Hubbard U are all but untested against measurement, and in our tests of r²SCAN+rVV10 on others its exfoliation energies lay within the wide scatter of measurements for three crystals and 35% under the one measurement for a fourth, the gaps of 11 monolayers were on average a fifth narrower than tunnelling spectra give on a substrate (which itself narrows them), and the ionisation energies of three dichalcogenides were within 0.15 eV of the usual values on a substrate, so that with the narrow gaps their affinities came out 0.4 to 0.6 eV too large, while wide-gap BN's ionisation energy was 1.5 eV too small. Those tests were all without HSE06."}, "notes": ["The gap is called direct or indirect in the zone of the layer's magnetic cell.", "The layer's other figures leave out spin–orbit coupling.", "The free layer keeps the order of spins that it has within the crystal, and no other was tried.", "The shortest contact between the crystal's layers is F–F.", "The layer was relaxed with about 14 Å of vacuum between its images, keeping its symmetry, and wasn't tested for distortions or unstable vibrations. Its cell is converged to about 0.3% by its stress, with any steps made between relaxations in fixed cells.", "The space group and the ground state are the bulk crystal's, as are the sizes of the errors in the later notes, though their warnings about the method hold for the layer too.", "The remaining notes are on the crystal's structure and ground state.", "Without a U, the gap in r²SCAN+rVV10 of a compound with moments on an open d shell can be several times too narrow.", "r²SCAN+rVV10 can choose the wrong magnetic order, or give one to a crystal that really has none."], "caution": "Some of these results are doubtful; see the notes after them.", "values": {"exfoliation_energy_meV_per_Å2": 15.9, "exfoliation_energy_meV_per_atom": 27, "layer_band_gap_eV": 0.76, "layer_gap_is_direct": true, "layer_valence_top_at": "Γ", "layer_conduction_bottom_at": "Γ", "layer_band_gap_hse06_eV": 2.5, "layer_band_gap_with_spin_orbit_eV": 0.75, "layer_ionisation_energy_eV": 10.15, "layer_electron_affinity_eV": 9.38, "layer_magnetic_order": "antiferromagnetic", "layer_thickness_between_outermost_nuclei_Å": 7.29, "layer_strain_when_freed_percent": {"least": -0.2, "greatest": 0.3}, "layer_spacing_in_the_crystal_Å": 8.07, "shortest_contact_between_layers_Å": 2.77}, "structure": {"free_layer": {"layer_group_in_its_standard_setting": "p-1", "cell": {"a": 5.399, "b": 9.472, "gamma": 100.04}, "columns": ["element", "x", "y", "height_Å", "moment_within_its_sphere_μB"], "atoms": [["Ag", 0.0, 0.0, 0.0, 0.57], ["Ag", 0.5, 0.5, 0.0, -0.57], ["Au", 0.4437, 0.8531, -2.084, 0.01], ["Au", 0.9437, 0.3531, -2.084, -0.01], ["Au", 0.0563, 0.6469, 2.084, -0.01], ["Au", 0.5563, 0.1469, 2.084, 0.01], ["F", 0.254, 0.8116, -3.644, 0.01], ["F", 0.754, 0.3116, -3.644, -0.01], ["F", 0.2472, 0.3761, -3.038, -0.01], ["F", 0.7472, 0.8761, -3.038, 0.01], ["F", 0.4216, 0.0497, -2.259, 0.0], ["F", 0.9216, 0.5497, -2.259, 0.0], ["F", 0.4612, 0.6534, -1.844, 0.0], ["F", 0.9612, 0.1534, -1.844, 0.0], ["F", 0.1327, 0.8293, -1.032, 0.08], ["F", 0.6327, 0.3293, -1.032, -0.08], ["F", 0.1333, 0.3917, -0.404, -0.08], ["F", 0.6333, 0.8917, -0.404, 0.08], ["F", 0.3667, 0.1083, 0.404, 0.08], ["F", 0.8667, 0.6083, 0.404, -0.08], ["F", 0.3673, 0.6707, 1.032, -0.08], ["F", 0.8673, 0.1707, 1.032, 0.08], ["F", 0.0388, 0.8466, 1.844, 0.0], ["F", 0.5388, 0.3466, 1.844, 0.0], ["F", 0.0784, 0.4503, 2.259, 0.0], ["F", 0.5784, 0.9503, 2.259, 0.0], ["F", 0.2528, 0.1239, 3.038, 0.01], ["F", 0.7528, 0.6239, 3.038, -0.01], ["F", 0.246, 0.6884, 3.644, -0.01], ["F", 0.746, 0.1884, 3.644, 0.01]], "relaxed_in": "r²SCAN+rVV10"}, "bulk_crystal": {"cell": {"a": 5.028, "b": 5.385, "c": 8.363, "alpha": 75.94, "beta": 90.12, "gamma": 68.28}, "sites": [["Ag", "1a", 0, 0, 0], ["Au", "2i", 0.2489, 0.5201, 0.742], ["F", "2i", 0.1484, 0.2532, 0.2817], ["F", "2i", 0.1872, 0.2826, 0.6279], ["F", "2i", 0.2078, 0.2806, 0.9515], ["F", "2i", 0.2981, 0.7523, 0.5477], ["F", "2i", 0.317, 0.755, 0.8698], ["F", "2i", 0.3465, 0.7084, 0.2247]], "relaxed_in": "r²SCAN+rVV10", "starting_structure": "a guess, made by putting other elements into another crystal's structure, and relaxing or resizing it with learned potentials"}}, "ground_state": {"method": "r²SCAN+rVV10", "program": "dft", "energy_above_hull_meV_per_atom": 0, "magnetic_order": "antiferromagnetic", "kind_of_order_is_decided_in_this_method": false}, "notes_on_the_results": {"notes": ["Where the edges lie is less sure than the gap, since other valleys may come close.", "In HSE06, by the DFT code, at the same positions and without spin–orbit coupling, the layer's gap is 2.50 eV. The crystal's gap in HSE06 is 2.44 eV.", "In the DFT code's r²SCAN+rVV10, the layer's gap is 0.75 eV with spin–orbit coupling and 0.76 eV without. The run with the coupling was started with the spins along the layer's normal.", "The cell given is the layer's magnetic one, with 2 times the area of its chemical cell.", "The remaining notes are on the crystal's structure and ground state.", "The magnetic order is undecided, since the lowest states are too close to rank with confidence.", "The gap depends on the order: in r²SCAN+rVV10 and on the same k-points, another state, with a net moment of 1.0 μB per formula unit, has a gap that is 0.06 eV narrower."]}, "run_times": {"this_property": ["r²SCAN+rVV10 single point, 8 runs (30 atoms, spin-polarised): from 20 s (24 k-points, cell with vacuum) to 50 s (120 k-points) on 16 vCPUs (AMD EPYC), summing to 5.6 min.", "r²SCAN+rVV10 relaxation in a fixed cell, 5 runs (30 atoms, 24 k-points, spin-polarised, cell with vacuum): from 49 s to 56 s (both of those: 5 steps) on 16 vCPUs (AMD EPYC), summing to 4.3 min.", "r²SCAN+rVV10 single point with band energies, 5 runs (30 atoms, spin-polarised): from 27 s (18 k-points, bands at 12 k-points) to 86 s (24 k-points, bands at 82 k-points, cell with vacuum) on 16 vCPUs (AMD EPYC), summing to 4.2 min.", "HSE06 single point (30 atoms, 6 k-points, spin-polarised, cell with vacuum): 37 s on 32 vCPUs (AMD EPYC).", "HSE06 single point with band energies (30 atoms, 24 k-points, bands at 5 k-points, spin-polarised): 2.0 min on 16 vCPUs (AMD EPYC).", "r²SCAN+rVV10+SOC single point with band energies (30 atoms, 18 k-points, bands at 12 k-points): 10 min on 16 vCPUs (AMD EPYC).", "Together these used 7.4 vCPU-hours."]}}